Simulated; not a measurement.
{"formula": "Fe2Co", "space_group": "P-3m1", "property": "magnetic ground state among collinear orders", "method": {"name": "r²SCAN", "program": "dft", "known_error": "On metals of V to Ni other than oxides and halides in our tests, it told rightly whether a magnet has a net moment or is an antiferromagnet in 82 of 96, made strong magnets' net moments 14% too large on average, and gave moments to 13 of 22 that have no magnetic order. Its competing phases and elements may have used one too. Put on one zero, their energies agreed within 0.13 meV per atom in nine of ten, but about one magnetic run in fifty ended in another state."}, "notes": ["The moments are spins alone, and a site's is that within a sphere whose radius is about 0.4 of its atom's shortest bond.", "A label such as Fe1 counts that element's sites, in the structure's order.", "Moments that are too large can reverse the polarisation's sign, as they do in iron.", "r²SCAN puts the magnetic metals Cr, Fe and Co too low in energy beside many of their compounds, so one that has been made can seem unstable, most of all where that element is among its competing phases.", "In our tests r²SCAN made most magnetic metals' net moments too large, a few by over half. A weak moment can be several times too large, and even a large one may not be real."], "caution": "Some of these results are doubtful; see the notes after them.", "structure": {"cell": {"a": 4.01, "c": 4.918}, "sites": [["Fe", "1a", 0, 0, 0], ["Fe", "1b", 0, 0, 0.5], ["Fe", "2d", "1/3", "2/3", 0.1673], ["Co", "2d", "1/3", "2/3", 0.667]], "relaxed_in": "r²SCAN", "starting_structure": "a calculated one from the Alexandria database"}, "values": {"magnetic_order": "ferromagnetic", "kind_of_order_is_decided_in_this_method": true, "net_moment_μB_per_formula_unit": 7.21, "magnetisation_T": 2.45, "site_moments_μB": {"Fe1": 2.62, "Fe2": 2.95, "Fe3": 2.92, "Co": 1.92}, "spin_polarisation_at_fermi_level_percent": -32, "list_of_orders": [{"order": "parallel spins", "energy_meV_per_magnetic_atom": 0}, {"order": "spins opposed in 1/3 of the Co–Fe2 pairs at 2.46 Å, 1/5 of the Co–Fe3 pairs at 2.46 Å and 1/3 of the Fe1–Fe3 pairs at 2.46 Å", "energy_meV_per_magnetic_atom": 252}, {"order": "spins opposed in none of the Co–Fe2 pairs at 2.46 Å, none of the Co–Fe3 pairs at 2.46 Å and all of the Fe1–Fe3 pairs at 2.46 Å", "energy_meV_per_magnetic_atom": 268}, {"order": "spins opposed in all of the Co–Fe2 pairs at 2.46 Å, none of the Co–Fe3 pairs at 2.46 Å and none of the Fe1–Fe3 pairs at 2.46 Å", "energy_meV_per_magnetic_atom": 300}]}, "measured": ["Measured on Fe2Co (phase not stated): saturation magnetisation 2.43 T (298 K, saturation induction, approximate composition)."], "ground_state": {"method": "r²SCAN", "program": "dft", "energy_above_hull_meV_per_atom": 6}, "notes_on_the_results": {"notes": ["By their coarse meshes of k-points, the list's energies can be several meV off.", "The polarisation is averaged over about 0.1 eV, and is negative since it favours the minority spin.", "This is the lowest state found from 19 collinear starts. The list's distances and energies, per Fe or Co atom, are from rougher runs with fewer k-points, on the structure relaxed from parallel spins. With the two compared states relaxed and with the full k-points, the best other state of short period (spins opposed in none of the Co–Fe2 pairs at 2.46 Å, none of Co–Fe3 at 2.46 Å and all of Fe1–Fe3 at 2.46 Å) lies 267 meV per Fe or Co atom higher. An order that turns over less often, as with two layers up and two down, or unevenly, as with one spin in four, lies closer to parallel spins, at +236 meV per Fe or Co atom with the full k-points, but isn't counted as the best other state. The list leaves out further states, from +306 up."]}}